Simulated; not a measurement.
{"formula": "ZnGa2GeN4", "space_group": "I-42m", "property": "dielectric response", "method": {"name": "r²SCAN perturbation theory, at 0 K", "program": "dft", "known_error": "In our tests against measurements, in r²SCAN, electronic permittivities of main-group and closed-shell compounds were typically 4% too high (65 crystals), and static ones under 20 were 4% off (85, mostly measured at room temperature)."}, "notes": ["The indices and the reflectance, at normal incidence, hold well below the gap and above the vibrations, and the polarisability is by Clausius and Mossotti's relation. A single permittivity is a mean over directions, and the single index and the reflectance follow from the mean electronic permittivity. The principal indices are listed lowest first, and the birefringence is their spread.", "Tensors have x along a and y in the plane of a and b, and a Born tensor is that of the atom at its site's listed position, with a row for each direction of the field.", "The listed frequencies are harmonic, at Γ and transverse, with each degenerate set given once. Stability away from Γ wasn't calculated.", "The static permittivity is for a cell that keeps its shape, so it leaves out any part from a piezoelectric strain.", "The remaining notes are on the crystal's structure and ground state.", "The gap in r²SCAN is typically 20 to 30% too narrow, by our tests."], "values": {"static_permittivity": 10.0, "electronic_permittivity": 5.57, "ionic_permittivity": 4.44, "refractive_index": 2.36, "principal_refractive_indices": [2.358, 2.358, 2.364], "birefringence": 0.006, "reflectance_below_the_gap": 0.164, "electronic_polarisability_Å3_per_formula_unit": 13.1, "static_permittivity_tensor": [[9.95, 0, 0], [0, 9.95, 0], [0, 0, 10.1]], "electronic_permittivity_tensor": [[5.56, 0, 0], [0, 5.56, 0], [0, 0, 5.59]], "born_charges_e": [{"site": "Zn", "mean": 1.94, "tensor": [[2.02, 0, 0], [0, 2.02, 0], [0, 0, 1.77]]}, {"site": "Ga", "mean": 2.73, "tensor": [[2.74, 0.13, 0], [-0.13, 2.74, 0], [0, 0, 2.73]]}, {"site": "Ge", "mean": 3.14, "tensor": [[3.03, 0, 0], [0, 3.03, 0], [0, 0, 3.36]]}, {"site": "N", "mean": -2.64, "tensor": [[-2.63, -0.01, 0.24], [-0.01, -2.63, 0.24], [0.18, 0.18, -2.65]]}], "infrared_active_frequencies_cm-1": [181, 186, 243, 294, 353, 512, 517, 581, 691, 710], "permittivity_that_each_adds": [0.0, 0.02, 0.05, 0.18, 0.01, 1.28, 1.21, 1.33, 0.16, 0.2], "other_optical_frequencies_cm-1": [206, 593, 633, 678, 734], "highest_polar_longitudinal_frequency_cm-1": 785}, "structure": {"cell": {"a": 4.524, "c": 8.867}, "sites": [["Zn", "2a", 0, 0, 0], ["Ga", "4d", 0, 0.5, 0.25], ["Ge", "2b", 0, 0, 0.5], ["N", "8i", 0.234, 0.234, 0.3748]], "relaxed_in": "r²SCAN", "starting_structure": "a calculated one from the Alexandria database"}, "ground_state": {"method": "r²SCAN", "program": "dft", "energy_above_hull_meV_per_atom": 6, "magnetic_order": "none"}, "notes_on_the_results": {"notes": ["Of the 4.44 that the ions add to the mean permittivity, 1.33 comes from the vibration at 581 cm⁻¹ (kinetic energy 88% N), 1.28 from that at 512 cm⁻¹ (86% N) and 1.21 from that at 517 cm⁻¹ (88% N). The lowest vibration that adds 0.1 or more is at 294 cm⁻¹ (54% Ga, 26% Ge and 16% Zn), and adds 0.18. The polar vibrations' mean frequency, weighted by what each adds and taken over inverse squares, is 519 cm⁻¹. That leaves out those under 294 cm⁻¹, which together add only 0.07.", "The lowest optical vibration's kinetic energy is 54% Zn and 37% Ga, and the highest one's 100% N."]}, "run_times": {"this_property": ["r²SCAN DFPT Γ-point phonons, permittivity and Born charges with their ground state (8 atoms, 147 k-points, 320-point k-mesh for the field's response in a reduced basis): 1.8 min on 16 vCPUs (AMD EPYC)."]}}